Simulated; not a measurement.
{"formula": "Mn3NiP2", "space_group": "Pmc2_1", "property": "magnetic moments under pressure", "method": {"name": "r²SCAN, from cells of slightly less and more volume with the shape and atoms relaxed, at 0 K", "program": "dft", "known_error": "In our tests of r²SCAN on three strongly magnetic metals, the net moment's fall with pressure was within 12% of the measured one in two of them, but three times too small in YFe₂, and in 29 crystals whose d ln m/d ln V was 1 or more, another meta-GGA found no magnetic order in half, and typically differed by a factor of two in the rest."}, "notes": ["r²SCAN can give V, Cr or Mn moments that are too large, or that the real metal lacks, and may then make it far too soft. In one test, on ten metals in which a third or more of the atoms were of those elements and had at least 1 μB, three bulk moduli were 24 to 43% below the measured ones, and the rest within 18%.", "The remaining notes are on the crystal's structure and ground state.", "r²SCAN can give a metal moments that are too large, or that the real one lacks, and can choose the wrong order.", "r²SCAN's large moments on Mn made several metals' volumes over 5% too large in our tests."], "structure": {"cell": {"a": 3.596, "b": 6.905, "c": 6.117}, "sites": [["Mn", "2a", 0, 0.0789, 0], ["Mn", "2a", 0, 0.3162, 0.3888], ["Mn", "2b", 0.5, 0.4186, 0.0549], ["Ni", "2b", 0.5, 0.1846, 0.6717], ["P", "2a", 0, 0.3715, 0.7666], ["P", "2b", 0.5, 0.1225, 0.2937]], "relaxed_in": "r²SCAN", "starting_structure": "a calculated one from the Materials Project"}, "values": {"log_moment_slope_with_log_volume": 1.16, "hydrostatic_bulk_modulus_GPa": 97.5}, "ground_state": {"method": "r²SCAN", "program": "dft", "energy_above_hull_meV_per_atom": 0, "magnetic_order": "ferrimagnetic"}, "notes_on_the_results": {"notes": ["With 2% less and more volume (steps of 0.02 in ln V), and the shape and atoms relaxed, in the same magnetic order, the pressure changes by +2.02 and −1.88 GPa, which is a bulk modulus of 97.5 GPa. Each 1% of volume changes a by 0.38%, b by 0.26% and c by 0.37%.", "The integral of the spin density's size, which is 1.87 μB per atom, changes by −2.41% when squeezed and by +2.25% when stretched, so d ln m/d ln V is 1.16. The net moment changes by −0.010 and +0.011 μB per formula unit."]}, "run_times": {"this_property": ["r²SCAN relaxation in a fixed cell, 6 runs (12 atoms, 588 k-points, spin-polarised): from 35 s (2 steps) to 59 s (4 steps) on 16 vCPUs (AMD EPYC), summing to 4.7 min."]}}